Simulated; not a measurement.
{"formula": "Zr2PtCu", "space_group": "Amm2", "property": "plasma frequency and Fermi velocity", "method": {"name": "r²SCAN", "program": "The DFT code and BoltzTraP2 26.3.1", "known_error": "In our tests on 28 metals, its plasma frequencies missed the measured ones by 13% in the median and were mostly too high, most of all in the magnets Fe and FeSn, at 1.7 and 2.6 times the measured."}, "notes": ["BoltzTraP2 interpolated the bands from 1555 irreducible k-points. The sums over the Fermi surface are at 300 K, without spin–orbit coupling. The plasma frequency is Drude's, unscreened. All electrons are taken to have one mean free path λ, which isn't calculated. Correlations that make electrons heavier are left out.", "These are the figures of the magnetic order that is given, and can change much with that order."], "structure": {"cell": {"a": 4.216, "b": 3.417, "c": 10.241}, "sites": [["Zr", "2a", 0, 0, 0], ["Zr", "2b", 0.5, 0, 0.2843], ["Pt", "2a", 0, 0, 0.7228], ["Cu", "2b", 0.5, 0, 0.5575]], "relaxed_in": "r²SCAN", "starting_structure": "a calculated one from the Alexandria database"}, "values": {"plasma_frequency_eV": 3.13, "rms_fermi_velocity_1e5_m_per_s": 3.22, "resistivity_times_mean_free_path_1e-16_ohm_m2": 17.6, "lowest_plasma_frequency_eV": 2.36, "highest_plasma_frequency_eV": 4.0, "resistivity_times_mean_free_path_along_best_axis_1e-16_ohm_m2": 11.3, "resistivity_times_mean_free_path_along_worst_axis_1e-16_ohm_m2": 27.5}, "ground_state": {"method": "r²SCAN", "program": "dft", "energy_above_hull_meV_per_atom": 20, "magnetic_order": "antiferromagnetic"}, "notes_on_the_results": {"notes": ["The plasma frequency is 4.00 eV along b, 2.79 along c and 2.36 along a, with a root mean square of 3.13. On their own k-mesh, these sums have 0.67 states per eV and atom at the Fermi level.", "The resistivity times λ is 11.3 × 10⁻¹⁶ Ω m² along b, 21.9 along c and 27.5 along a, with a harmonic mean of 17.6.", "The remaining notes are on the crystal's structure and ground state.", "Another structure of this formula, one from Alexandria in space group P2_1/m, lies 20 meV per atom below the crystal.", "Each spin is spread over several atoms or lies between them. The spin density's absolute value adds up to 0.38 μB per formula unit, and the moments within atomic spheres, without their signs, to 0.18. The state that counts as parallel spins has a net moment of 0.29 μB per formula unit. DFT often gives a metal weak moments that the real one lacks, so this one's may not be real."]}, "run_times": {"this_property": ["r²SCAN single point with band energies, 9 runs (8 atoms, 1,500 k-points, spin-polarised): from 3.1 min (bands at 320 k-points) to 9.4 min (bands at 612 k-points) on 4 vCPUs (Intel Xeon), summing to 61 min.", "BoltzTraP2, band interpolation and Boltzmann transport, 4 runs (8 atoms, 18 bands): from 8 s (100 irreducible k-points) to 42 s (1,555 irreducible k-points) on 4 vCPUs, summing to 70 s.", "Together these used 4.2 vCPU-hours."]}}